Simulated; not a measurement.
{"formula": "MgSiAsP", "space_group": "I2_12_12_1", "property": "point defect", "of": {"defect": "O on P's site"}, "method": {"name": "r²SCAN supercell at one k-point, searched from several starting structures in PBEsol, corrected for its size, and set against HSE06's band edges", "program": "VASP 6.6.1, with our DFT code for the band edges and the permittivity, and pydefect 0.10.1 for the correction"}, "notes": ["Charges from +1 to −1 were calculated, in a supercell of 48 atoms whose images lie 10.6 Å apart. There, at one mean-value k-point, away from Γ, VASP relaxed eleven defect structures with PBEsol, and then, with r²SCAN, the best at each charge that the defect held. A relaxation stops, often at its first step in the second functional, once it is predicted to gain under 4 meV more in the first or 8 meV in the second, and that gain is counted. One that runs out of steps may have up to 50 meV left. The size correction (after Kumagai and Oba) uses a static permittivity of 10.3 to 10.7 by axis.", "O₂ is taken as no richer than at 1000 K and 1 bar, and all else is at 0 K.", "Only the nearest neighbours are listed, so longer bonds may be left out.", "The remaining notes are on the crystal's structure and ground state.", "The gap in r²SCAN is typically 20 to 30% too narrow, by our tests."], "caution": "Some of these results are doubtful; see the notes after them.", "values": {"host_band_gap_eV": 1.89, "stable_charges": [1, 0, -1], "transition_levels": [{"charges": "+1/0", "above_valence_band_eV": 0.96, "below_conduction_band_eV": 0.93}, {"charges": "0/-1", "above_valence_band_eV": 1.2, "below_conduction_band_eV": 0.69}], "formation_energy_with_fermi_level_at_valence_band_top_eV": {"+1": 1.43, "0": 2.38, "-1": 3.58}, "formation_energy_with_fermi_level_in_mid_gap_eV": 2.37, "growth_for_these_energies": {"favours_the_defect": "most", "chemical_potentials_from_elements_at_0_K_eV": {"O": -4.79, "P": -0.46}, "in_equilibrium_with": ["elemental Si", "solid MgSiP₂ from the Materials Project", "solid Mg₂SiO₄ from the Materials Project"]}, "unpaired_electrons": {"+1": 0, "0": 1, "-1": 0}, "capture_of_a_carrier": {"charge_before": 0, "captures": "hole", "zero_phonon_line_eV": 0.96, "relaxation_energy_eV": 0.49, "mean_phonon_energy_meV": 28, "huang_rhys_factor": null, "classical_barrier_to_nonradiative_capture_eV": 0.11, "emission_peak_if_radiative_eV": 0.47, "emission_width_at_300_K_eV": 0.39}}, "structure": {"cell": {"a": 5.78, "b": 5.853, "c": 10.44}, "sites": [["Mg", "4c", 0, 0.25, 0.1172], ["Si", "4c", 0, 0.25, 0.621], ["As", "4a", 0.2838, 0, 0.25], ["P", "4b", 0.25, 0.5452, 0]], "relaxed_in": "r²SCAN", "starting_structure": "a calculated one, made by putting other elements into a structure from the Materials Project or the Crystallography Open Database and relaxing it with the learned potential PET-OMat"}, "ground_state": {"method": "r²SCAN", "program": "our DFT code", "energy_above_hull_meV_per_atom": 5, "magnetic_order": "none"}, "notes_on_the_results": {"notes": ["Aligned by the mean electrostatic potential, HSE06's valence-band top lies 0.27 eV below r²SCAN's, and its conduction-band bottom 0.06 eV above r²SCAN's, whose gap is 1.56 eV with the supercell's settings. Unless it is said below, a deep level stays put while those edges move, so its depth changes by that edge's shift.", "At a charge of +1, it has 2 Si at 1.74 Å, where P had 2 Si at 2.26 Å and 2 Mg at 2.56 Å (of which 2 Mg are now 3.16 to 3.26 Å away), and lies 0.6 Å off the site. At a charge of 0, with one unpaired electron and 50% of the atoms' spin on one Si, it has 1 Si at 1.68 Å and 2 Mg at 2.05 to 2.08 Å, where P had 2 Si at 2.26 Å and 2 Mg at 2.56 Å (of which 1 Si is now 3.25 Å away), and lies 0.8 Å off the site. At a charge of −1, it has 1 Si at 1.66 Å and 2 Mg at 2.01 to 2.06 Å, where P had 2 Si at 2.26 Å and 2 Mg at 2.56 Å (of which 1 Si is now 3.21 Å away), and lies 1.0 Å off the site, and one Mg atom has moved 0.9 Å towards the defect's site.", "These energies put the crystal 5 meV per atom above its competing phases of other formulas, which is within the functional's error, so it is taken as level with them, which narrows the chemical potentials' range or fixes them.", "At a charge of 0 the defect can capture a hole from the valence-band top, which frees 0.96 eV. The atoms then move, by 10.9 amu^½ Å in mass-weighted distance, and give 0.49 eV to phonons, so the emission peaks at 0.47 eV. Of that relaxation, 0.06 eV is the correction for the cell's size, mostly for the ions' polarisation beyond it. The motion and its forces are only those within the cell. By the forces that set off that motion, the phonons' mean energy is 28 meV, and so the Huang–Rhys factor is 17. That makes the band 0.27 eV wide at half its height in the cold, and 0.39 eV at 300 K. The two states' parabolas cross 0.11 eV up, which is the classical barrier to capture without light. Any error in HSE06's gap passes into these energies. Stiff modes rule the phonons' mean energy, and far softer ones the atoms' motion, so that Huang–Rhys factor can't be trusted. In our tests in GaN, this method's emission peaks were 0.15 to 0.9 eV too low."], "on_the_method": {"known_error": "Twenty donors' levels were 0.15 eV from measured ones on average, but the seven deeper than 0.1 eV were 0.4 off and the worst 1.4; formation energies were 0.5 eV off for Schottky and Frenkel pairs, nearly all in halides, and a like calculation of neutral oxygen vacancies was 0.8 eV off."}}, "run_times": {"this_property": ["Our DFT code, r²SCAN single point (8 atoms, 72 k-points): 10 s on 4 vCPUs (AMD EPYC).", "Our DFT code, HSE06 single point with band energies (8 atoms, 4×4×4 k-mesh, bands at 3 k-points): 42 s on 16 vCPUs (AMD EPYC).", "Our DFT code, r²SCAN single point with band energies (8 atoms, 5×5×5 k-mesh, bands at 4 k-points): 11 s on 4 vCPUs (AMD EPYC).", "Our DFT code, r²SCAN DFPT Γ-point phonons, permittivity and Born charges with their ground state (8 atoms, 96 k-points, further k-points of its own for the field's response): 31 s on 16 vCPUs (AMD EPYC).", "pydefect, finite-size charge corrections, 12 runs: 2 to 3 s each on 4 vCPUs (AMD EPYC), summing to 27 s.", "Its runs, timed or not, include those on the perfect crystal, and any on an element, but not those behind its hull of competing phases."]}}